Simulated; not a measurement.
{"formula": "Ag4AuGa3", "space_group": "I4/mmm", "property": "orbital make-up of the electronic states", "method": {"name": "r²SCAN, with Löwdin's projections of the states", "program": "our DFT code", "known_error": "In our tests on 61 crystals, our DFT code and VASP agreed within 0.05 eV on a centre and 1 point on a share nine times in ten, but another choice of orbitals often changes a share by 10 to 60% of itself, and typically moves a centre by 0.1 eV, or by 0.3 for an early metal's d and 0.7 for a metal's p."}, "notes": ["Our DFT code projects the states on free atoms' orbitals, made orthogonal by Löwdin's method, and our own script averages over energy, so counts and shares are approximate.", "A shell's centre is the mean energy of the middle 80% of its filled states, over all its element's atoms, and its marks are the means around their 10% and 90% points. Its count includes its share of the bonds, so a formally empty shell has one too.", "Energies are from the Fermi level, and states are counted down to −12 eV, or −17 for Ga 4s and Ga 4p. A shell may have gaps between its marks, so its centre is a mean and needn't be a level. Weight in a distant band can pull a mark far out, and the centre too.", "Densities of states are of both spins, and are converged to about 5%, except beside narrow peaks and in dips. Those at the Fermi level are averaged over about 0.1 eV, so beside a steep edge they take in its tail.", "The rest of the states lies in shells that aren't named, such as most elements' outer s, or in no orbital, as between the atoms. Most metals' empty p shells aren't projected on, so their neighbours' counts and shares take in part of that weight.", "These states are calculated without spin–orbit coupling, which would split Au 5d."], "structure": {"cell": {"a": 4.012, "c": 16.86}, "sites": [["Ag", "8g", 0, 0.5, 0.1278], ["Au", "2a", 0, 0, 0], ["Ga", "2b", 0, 0, 0.5], ["Ga", "4e", 0, 0, 0.2495]], "relaxed_in": "r²SCAN", "starting_structure": "a calculated one from the Alexandria database"}, "values": {"filled_shells": {"Ag 4d": {"electrons_per_atom": 9.8, "centre_eV": -5.21, "lower_mark_eV": -6.5, "upper_mark_eV": -3.8}, "Au 5d": {"electrons_per_atom": 9.7, "centre_eV": -4.77, "lower_mark_eV": -6.3, "upper_mark_eV": -3.3}, "Ga 4s": {"electrons_per_atom": 1.3, "centre_eV": -6.28, "lower_mark_eV": -9.6, "upper_mark_eV": -1.1}, "Ga 4p": {"electrons_per_atom": 2.4, "centre_eV": -3.8, "lower_mark_eV": -7.8, "upper_mark_eV": -0.6}}, "states_at_the_fermi_level_per_eV_per_atom": 0.3, "mean_states_per_eV_per_atom_in_ranges_from_the_fermi_level": {"−1.5 to 0 eV": 0.31, "−0.3 to 0 eV": 0.32, "0 to 0.3 eV": 0.28, "0 to 1.5 eV": 0.29}, "shares_at_the_fermi_level_percent": {"Ga 4p": 48, "Ga 4s": 19, "Ag 4d": 10, "Au 5d": 4, "the rest": 19}, "states_at_the_fermi_level_per_eV_per_atom_of_its_element": {"Ag 4d": 0.059, "Au 5d": 0.091, "Ga 4s": 0.15, "Ga 4p": 0.39}}, "ground_state": {"method": "r²SCAN", "program": "our DFT code", "energy_above_hull_meV_per_atom": 107, "magnetic_order": "none"}, "notes_on_the_results": {"notes": ["Within 1.5 eV of the Fermi level the density of states, per eV and atom and averaged over about 0.1 eV, is highest (0.34) at −1.20 eV. Within 1.5 eV of the Fermi level it is lowest (0.26) at +0.25 eV."]}, "run_times": {"this_property": ["Our DFT code, r²SCAN single point with density of states (8 atoms, 9×9×9 k-mesh, 17×17×17 k-mesh for the density of states): 37 s on 16 vCPUs (Intel Xeon)."]}}